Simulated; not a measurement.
{"material": "amorphous Al₄₆Pb₂₃Ge₁₆Zr₁₅ oxide", "nominal_atomic_percent": {"Al": 18.11, "Ge": 6.3, "O": 60.63, "Pb": 9.06, "Zr": 5.91}, "how_its_cells_were_made": "The learned potential PET-MAD-S 1.6 cooled 6 melts of about 100 atoms (starting temperature 3300 to 3700 K) at 72 to 82 K/ps, with its pressure corrected to DFT's, to 45% of their starting temperature, and then to 300 K in a few ps. VASP, in r²SCAN+rVV10 without spin, then relaxed each glass's atoms and volume at 0 K. Springs kept the hot anions from pairing. So fast a quench leaves more disorder than a real glass has, and the composition may really crystallise or unmix.", "cell": "Number 6 of 6. One cell's values scatter about the glass's.", "atoms_in_the_cell": {"Al": 18, "Ge": 7, "O": 60, "Pb": 9, "Zr": 5}, "structure": {"method": "A learned potential's quench, last relaxed in r²SCAN+rVV10 by our DFT code.", "cubic_cell_side_angstrom": 11.369, "positions_angstrom": {"Al": [[11.34, 10.87, 3.86], [9.57, 0.56, 1.57], [1.63, 8.39, 7.87], [0.41, 0.8, 6.67], [3.5, 2.57, 1.49], [8.38, 4.4, 3.88], [10.63, 0.51, 9.74], [1.3, 9.74, 10.7], [2.46, 4.08, 3.65], [6.91, 10.99, 6.02], [2.57, 9.77, 1.95], [2.4, 0.43, 8.89], [11.13, 3.67, 5.64], [9.25, 1.61, 7.57], [4.96, 8.26, 2.39], [4.46, 9.58, 8.08], [8.52, 1.29, 3.68], [4.02, 0.08, 10.95]], "Ge": [[10.67, 6.13, 10.61], [2.66, 3.22, 10.09], [0.53, 2.29, 0.62], [7.37, 7.51, 5.82], [5.65, 8.79, 10.79], [1.44, 5.29, 8.12], [6.86, 2.62, 6.03]], "O": [[2.98, 9.32, 7.12], [2.07, 8.04, 1.94], [3.76, 10.75, 9.25], [9.09, 4.91, 2.35], [9.62, 1.94, 9.33], [9.34, 5.02, 10.34], [5.24, 8.42, 9.14], [0.2, 6.73, 3.6], [5.75, 3.94, 5.94], [7.98, 2.75, 4.5], [7.51, 9.25, 5.59], [5.43, 10.33, 6.84], [3.46, 3.79, 0.15], [2.04, 6.72, 7.36], [7.36, 8.33, 10.83], [9.5, 10.55, 10.07], [1.06, 10.22, 2.68], [6.8, 5.09, 3.59], [2.73, 4.19, 8.64], [10.63, 2.14, 6.34], [8.36, 6.98, 7.18], [2.69, 10.38, 0.31], [0.95, 2.85, 10.37], [1.78, 4.91, 2.24], [5.76, 6.87, 5.85], [1.87, 1.85, 1.57], [0.28, 4.66, 6.99], [0.09, 8.73, 7.11], [3.29, 1.59, 9.89], [10.22, 0.75, 3.25], [4.1, 9.77, 2.78], [10.71, 0.97, 0.28], [6.01, 1.16, 5.68], [9.93, 4.57, 4.71], [4.8, 7.86, 0.65], [8.01, 2.88, 7.29], [8.79, 10.39, 1.56], [10.75, 3.41, 1.26], [7.78, 11.17, 4.21], [5.54, 10.49, 11.25], [11.31, 6.33, 0.88], [0.73, 5.68, 9.7], [9.76, 7.52, 10.01], [8.4, 7.23, 4.4], [3.09, 5.19, 4.87], [4.46, 6.87, 3.3], [8.21, 1.61, 1.96], [0.98, 11.28, 9.83], [0.81, 11.29, 5.27], [4.45, 1.22, 0.9], [1.71, 8.52, 9.59], [9.3, 7.94, 1.84], [10.68, 0.23, 7.91], [6.65, 8.65, 2.6], [10.38, 9.36, 3.88], [8.28, 0.22, 6.96], [2.04, 0.99, 7.31], [11.31, 9.21, 0.37], [3.85, 3.23, 3.07], [0.85, 3.61, 4.24]], "Pb": [[2.54, 7.35, 4.53], [10.58, 6.95, 5.9], [9.42, 9.64, 7.82], [2.53, 6.28, 0.51], [8.66, 3.05, 11.05], [7.66, 6.41, 9.23], [3.42, 11.14, 5.67], [7.51, 6.36, 1.69], [5.97, 0.03, 2.07]], "Zr": [[11.14, 4.88, 2.74], [9.22, 9.09, 11.35], [8.34, 9.21, 3.51], [5.15, 5.34, 4.69], [11.35, 8.27, 2.27]]}}, "density": {"method": "The volume that VASP's r²SCAN+rVV10 gave after the learned potential's quench.", "known_error": "It was 4% from the measured density (root mean square) in 45 oxide glasses and dense films.", "g_per_cm3": 4.83}, "thermal_conductivity": {"method": "Calculated by the harmonic theory of Allen and Feldman, in r²SCAN+rVV10 without spin, by our plane-wave PAW DFT code. That relaxed the cell's atoms again at its volume, to 0.003 eV/Å, and found its force constants by perturbation theory, at 500 eV and Γ. They were interpolated to 4×4×4 wavevectors, with the long-ranged forces of the Born charges. A mode's diffusivity sums its couplings to the others by the heat flux, and we gave that sum's delta function a Gaussian's standard deviation of 1.2 meV, which is four spacings of the lower half of the modes. The modes have Bose–Einstein statistics, and the structure is frozen at every temperature. Anharmonicity, the long free paths of sound waves, any electrons' heat and a film's interfaces are left out.", "known_error": "It usually reads low, and it failed its check on films. For about 55 bulk oxide glasses at room temperature, it gave a median 0.8 of the measured value, and 0.65 to 1.1 for eight in ten. About a quarter of those were measured as diffusivities, which we multiplied by our own heat capacities. For 19 oxide and nitride films the median was 0.8 too, but that range was 0.5 to 1.6, and it predicted the changes between one laboratory's films no better than assuming none. In–Zn and In–Ga–Zn oxides read 0.45 to 0.75, and no oxide of Hf or Zr could be checked. Other temperatures are nearly unchecked, and the cold values can be much lower still, as Si₃N₄'s was at 100 K.", "cautions": ["Some of these results are doubtful; see the notes after them."], "at_300_k_w_per_m_k": 0.619, "along_x_y_and_z_at_300_k_w_per_m_k": [0.615, 0.625, 0.617], "by_temperature_w_per_m_k": {"100 K": 0.3, "150 K": 0.423, "200 K": 0.511, "250 K": 0.573, "300 K": 0.619, "400 K": 0.678, "500 K": 0.712, "600 K": 0.732}, "notes_on_the_results": {"cautions": ["In this cell, some interpolated modes away from Γ are imaginary, and are left out."]}}, "dielectric_response": {"method": "Perturbation theory in r²SCAN+rVV10 by our DFT code, on a shifted 2×2×2 mesh, with the ions' part from the harmonic modes at Γ. One soft mode can dominate that part in a cell.", "known_error": "These weren't themselves checked against measurements. In 356 oxide cells both constants were a median 2% above those of a method in VASP, whose static constant erred by about 25% against measured oxides. That one was 1.6 to 1.8 times too high for five of nine films with much La or Zr, and only 0.4 to 0.6 of the four highest measured constants, those of Nb₂O₅, SrTa₂O₆, LaLuO₃ and a bismuth borate.", "electronic_dielectric_constant": 3.34, "static_dielectric_constant": 11.0, "mean_born_charges_e": {"Al": 2.73, "Ge": 3.28, "O": -2.01, "Pb": 2.87, "Zr": 4.58}}, "run_times": ["r²SCAN+rVV10 relaxation, perturbation theory with a field and Allen–Feldman sums in our DFT code (99 atoms): 556 s on 16 vCPUs (AMD EPYC)."]}